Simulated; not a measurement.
{"formula": "Y2IrAgAl4", "space_group": "Amm2", "property": "optical response and colour of a metal", "method": {"name": "r²SCAN", "program": "dft", "known_error": "In our tests on 21 metals, its reflectance near 633 nm missed the measured one by 4 percentage points in the median, but by 19 to 28 in copper, TiN and AuAl₂, and in an earlier test by 38 in VN."}, "notes": ["The spectrum is that of independent particles, without local fields or spin–orbit coupling. The free electrons' damping isn't calculated, but taken as 0.1 eV. The transitions between bands are smeared by 0.1 eV, and their lifetimes, which would smooth peaks and dips, are left out.", "A reflectance is a flat surface's at normal incidence, and the colour is that of its mirror reflection in daylight. They and ε are means over polarisations. The film is free-standing and has that mean ε, and the sunlight is AM1.5G. The sphere is far smaller than the wavelength, and a value for a range is a mean over photon energy.", "The lowest plasmon is taken as the first energy at which ε₁ rises through zero with an ε₂ under 2, or under 5 if that zero is sharp. The strongest peak of energy loss can lie far higher. Over 8 eV ε₁ often grazes zero, so the plasmon can be many eV wide, and another zero could have counted. Its energy hasn't been tested against measurement."], "structure": {"cell": {"a": 6.953, "b": 4.27, "c": 10.383}, "sites": [["Y", "2a", 0, 0, 0], ["Y", "2b", 0.5, 0, 0.1412], ["Ir", "2a", 0, 0, 0.2796], ["Ag", "2b", 0.5, 0, 0.8585], ["Al", "4c", 0.1886, 0, 0.7154], ["Al", "4c", 0.2981, 0, 0.4244]], "relaxed_in": "r²SCAN", "starting_structure": "a calculated one from the Open Quantum Materials Database"}, "values": {"unscreened_plasma_energy_of_free_electrons_eV": 3.62, "least_unscreened_plasma_energy_over_polarisations_eV": 2.43, "polarisation_of_plasmon_and_onset": "along b", "lowest_plasmon_eV": 14.54, "interband_onset_eV": null, "reflectance_percent": {"450 nm": 47, "550 nm": 52, "633 nm": 58, "650 nm": 58}, "permittivity_at_633_nm": {"ε1": -2.4, "ε2": 22}, "interband_ε2": {"0.5 eV": 42, "0.75 eV": 28, "1 eV": 21, "1.25 eV": 25, "1.5 eV": 23, "2 eV": 21, "3 eV": 13, "5 eV": 9.1}, "plasmonic_quality_−ε1/ε2_at_633_nm": 0.11, "colour_CIELAB": {"L*": 78, "a*": 2, "b*": 6, "C*": 6}, "sunlight_absorbed_by_an_opaque_piece_percent": 45, "daylight_through_a_10_nm_film_percent": 26, "width_of_hyperbolic_range_eV": 0.0, "absorption_of_a_small_sphere_in_water_um2_per_um3": {"400 to 700 nm": 17, "700 to 1350 nm": 5.2}, "mean_interband_ε2_from_800_to_2500_nm": 26}, "ground_state": {"method": "r²SCAN", "program": "dft", "energy_above_hull_meV_per_atom": 61, "magnetic_order": "none"}, "notes_on_the_results": {"notes": ["The free electrons' plasma energy is 3.62 eV (2.4 along a, 4.7 along b and 3.3 along c). The plasmon is given for light polarised along b, where the crystal conducts best. That polarisation's ε₁ first rises through zero at 1.42 eV, but with an ε₂ of 19 that is too damped to count as a plasmon. The lowest zero that is sharp, or has little loss, is the plasmon at 14.54 eV.", "For light polarised along b, the ε₂ of the transitions between bands is already over 1 at 0.3 eV, the lowest energy that is looked at, so no onset is given. A clear window, in which it stays under 1 just above the plasmon, is looked for only where the plasmon lies under 5 eV.", "At 633 nm, by axis, ε is −3.9 + 27i along a, −5.0 + 18i along b and 1.7 + 22i along c. Depending on the polarisation, it reflects 61% along a, 58% along b and 54% along c, a contrast of 7 points.", "The absorption of a small sphere of it in water has no strong, clear peak between 0.5 and 5 eV, but rises to 56 μm² per μm³ by 5 eV. The sphere's plasmon needs ε₁ near −3.5 and a small ε₂.", "From 2.74 eV to 4.71 eV, ε₁ is negative for one polarisation and positive for another, and that is the widest of several such stretches. But to count as hyperbolic it has to be larger in size than ε₂ in both, and no such range is 0.05 eV wide. Within that stretch it comes nearest at 4.32 eV, where ε is −2.4 + 7.1i along a, 2.9 + 11i along b and −0.90 + 7.9i along c."]}, "run_times": {"this_property": ["r²SCAN single point with independent-particle optics (8 atoms, 480 k-points, 240-point k-mesh for the optics, 96 bands, k·p interpolation between the k-points): 99 s on 4 vCPUs (AMD EPYC)."]}}